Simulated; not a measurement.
{"formula": "Hf2TaPt9", "space_group": "P4/mmm", "property": "plasma frequency and Fermi velocity", "method": {"name": "r²SCAN", "program": "The DFT code and BoltzTraP2 26.3.1", "known_error": "In our tests on 28 metals, its plasma frequencies missed the measured ones by 13% in the median and were mostly too high, most of all in the magnets Fe and FeSn, at 1.7 and 2.6 times the measured."}, "notes": ["BoltzTraP2 interpolated the bands from 270 irreducible k-points. The sums over the Fermi surface are at 300 K, without spin–orbit coupling. The plasma frequency is Drude's, unscreened. All electrons are taken to have one mean free path λ, which isn't calculated. Correlations that make electrons heavier are left out."], "structure": {"cell": {"a": 3.99, "c": 12.018}, "sites": [["Hf", "2g", 0, 0, 0.3336], ["Ta", "1a", 0, 0, 0], ["Pt", "1c", 0.5, 0.5, 0], ["Pt", "2e", 0, 0.5, 0.5], ["Pt", "2h", 0.5, 0.5, 0.3315], ["Pt", "4i", 0, 0.5, 0.1632]], "relaxed_in": "r²SCAN", "starting_structure": "a calculated one from the Alexandria database"}, "values": {"plasma_frequency_eV": 2.52, "rms_fermi_velocity_1e5_m_per_s": 2.6, "resistivity_times_mean_free_path_1e-16_ohm_m2": 22.8, "lowest_plasma_frequency_eV": 1.99, "highest_plasma_frequency_eV": 2.75, "resistivity_times_mean_free_path_along_best_axis_1e-16_ohm_m2": 18.6, "resistivity_times_mean_free_path_along_worst_axis_1e-16_ohm_m2": 41.8}, "ground_state": {"method": "r²SCAN", "program": "dft", "energy_above_hull_meV_per_atom": 76, "magnetic_order": "none"}, "notes_on_the_results": {"notes": ["The plasma frequency is 2.75 eV in the ab plane and 1.99 along c, with a root mean square of 2.52. On their own k-mesh, these sums have 0.58 states per eV and atom at the Fermi level.", "The resistivity times λ is 18.6 × 10⁻¹⁶ Ω m² in the ab plane and 41.8 along c, with a harmonic mean of 22.8."]}, "run_times": {"this_property": ["r²SCAN single point with band energies (12 atoms, 256 k-points, bands at 50 k-points): 44 s on 4 vCPUs (Intel Xeon).", "r²SCAN single point with band energies, 4 runs (12 atoms, 256 k-points): from 21 s (bands at 126 k-points) to 35 s (bands at 270 k-points) on 16 vCPUs (Intel Xeon), summing to 2.0 min.", "BoltzTraP2, band interpolation and Boltzmann transport, 3 runs (12 atoms, 7 bands): from 7 s (126 irreducible k-points) to 12 s (270 irreducible k-points) on 4 vCPUs, summing to 27 s.", "Together these used 37 vCPU-minutes."]}}